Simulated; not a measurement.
{"formula": "LiBr·2H2O", "space_group": "P2_1/c", "property": "spin–orbit splittings at the band edges", "method": {"name": "r²SCAN with spin–orbit coupling", "program": "dft", "known_error": "In our tests on 11 semiconductors with no atom heavier than tellurium, r²SCAN's split-off energies were typically 5% under the measured ones (in Carrier and Wei, arXiv:cond-mat/0403409), while its gaps are usually too narrow, and its spin splittings have had only one test against measurement (Sakano et al., arXiv:1205.3005)."}, "notes": ["The bands, and so the gap, were made self-consistent with spin–orbit coupling, with no atom moved.", "The crystal has an inversion, which with time reversal keeps every level twofold, so no band's spins are split.", "The remaining notes are on the crystal's structure and ground state.", "The gap in r²SCAN+rVV10 is typically 20 to 30% too narrow, by our tests."], "structure": {"cell": {"a": 6.265, "b": 9.386, "c": 6.212, "beta": 110.89}, "sites": [["Li", "4e", 0.0018, 0.1604, 0.0399], ["O", "4e", 0.1816, 0.2034, 0.8116], ["O", "4e", 0.1937, 0.5135, 0.6919], ["H", "4e", 0.2112, 0.1072, 0.7663], ["H", "4e", 0.2168, 0.5426, 0.8502], ["H", "4e", 0.3337, 0.2421, 0.8878], ["H", "4e", 0.3482, 0.0043, 0.1949], ["Br", "4e", 0.3017, 0.621, 0.2134]], "relaxed_in": "r²SCAN+rVV10", "starting_structure": "a guess, made by putting other elements into another crystal's structure, and relaxing or resizing it with learned potentials"}, "values": {"r²SCAN_gap_without_the_coupling_eV": 5.06, "r²SCAN_gap_with_the_coupling_eV": 4.97, "valence_top_at": "Γ", "conduction_bottom_at": "Γ", "valence_spin_splitting_meV": 0, "valence_spin_splitting_coefficient_α_eV_Å": 0, "conduction_spin_splitting_meV": 0, "conduction_spin_splitting_coefficient_α_eV_Å": 0}, "ground_state": {"method": "r²SCAN+rVV10", "program": "dft", "energy_above_hull_meV_per_atom": 0, "magnetic_order": "none"}, "notes_on_the_results": {"notes": ["Without the coupling, neither edge is a threefold level that lies clear of the other bands, so no split-off energy is given."]}, "run_times": {"this_property": ["r²SCAN single point (32 atoms, 32 k-points): 12 s on 4 vCPUs (AMD EPYC).", "r²SCAN single point (32 atoms, 120 k-points): 7 s on 16 vCPUs (AMD EPYC).", "r²SCAN single point with band energies (32 atoms, 32 k-points, bands at 76 k-points): 9 s on 16 vCPUs (AMD EPYC).", "r²SCAN single point with band energies (32 atoms, 32 k-points, bands at 5 k-points): 11 s on 4 vCPUs (AMD EPYC).", "r²SCAN+SOC single point with band energies (32 atoms, 32 k-points, with a search for the band edges over many further k-points): 11 s on 16 vCPUs (AMD EPYC).", "Together these used 8.7 vCPU-minutes."]}}